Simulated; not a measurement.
{"subject": "Segregation of Ti to the coincidence interface of Ir(111) with bcc Ta(110)", "series": ["Guests at the coincidence interface of Ir(111) with bcc Ta(110), in which the guest changes", "Ti at the interfaces of Ir (fcc), in which the other material or the faces that meet changes"], "method": "Plane-wave PAW r²SCAN, at a cutoff of 570 eV, with no spin–orbit coupling, zero-point energy or entropy. The periodic cell has 112 sites and one guest for every 0.77 nm² of the interface, 8.2 Å from its images. Its size is fixed, and its second interface, whose atoms are held, is 13.4 Å away across the Ir. The learned potential PET-MAD proposed forms at the interface from 27 starts. r²SCAN relaxed 7 of those forms, mostly the likeliest to be lowest. The perfect crystal, in a cell of 108 sites, was searched likewise. The starts had the guest both on sites and in holes, and an atom that it replaces goes to the perfect crystal. A guest beside a vacancy wasn't tried, and a large one may lie lower there. Nor was it tried on the sites of the Ta or inside that, where it may lie lower. Relaxations ran to 0.015 eV/Å, looser than the program's default, on 5 k-points with a Gaussian smearing of 0.25 eV. Each energy is a single point on 33 k-points, at a smearing of 0.15 eV, with a search for lower electronic states, extrapolated to no smearing. In those the program solves a few k-points and interpolates to the rest, which isn't its default, and the search's trials take a coarser mesh. The other cells' meshes are about as dense. The other methods are such single points on r²SCAN's lowest structures, scaled to their own volume of Ir: PBEsol (330 eV, lengths × 0.9959) and RPBE (330 eV, lengths × 1.011). Neighbours are an element's atoms up to 1.25 times as far as its nearest. A segregation energy is a form's energy less that of the guest's lowest form in the perfect crystal, so a negative one means that the interface binds it. Whether the guest would dissolve or precipitate isn't tested.", "known_errors": "In our tests on 6 cases at interfaces, twice the area moved the lowest segregation energy by 0.04 eV on average (8% of the mean size, and at most 0.11 eV), and the change in the work of separation by 0.07 eV on average (8% of the mean size, and at most 0.18 eV). Harder searches on other potentials found a form over 0.05 eV lower, in the bulk or at the interface, in none of 20 random cases, and on the faces in 4 of 20. None of those tests had a compound wire or SiO2. ", "lab_check": "Too few measurements could be compared to pass or fail our segregation energies at interfaces. Against the only one, a loosely measured enthalpy at Al's interface with Al₂O₃, r²SCAN bound the guest too weakly, by 57% of the measured size.", "clean_interface": {"method": "r²SCAN", "surface_cells_of_wire_and_partner": [6, 5], "angle_between_their_shortest_lattice_vectors_deg": 19.5, "wire_strain_percent": 0, "partner_principal_strains_percent": [0.8, -1.3], "wire_thickness_A": 13.4, "partner_thickness_A": 9.3, "wire_atoms_in_a_full_layer": 12, "wire_atoms_added_at_the_interface": 0, "wires_outer_layers": [{"atoms": 12, "spacing_from_the_partners_first_layer_A": 2.3}], "pairs_across_the_interface": {"Ir-Ta": {"shortest_A": 2.51, "within_3.73_A": {"pairs_per_nm2": 52.1, "mean_A": 3.0}}}, "work_of_separation_J_m2": 5.7, "work_of_parting_one_layer_within_the_wire_J_m2": 3.67, "found_by": "learned potentials' searches over translations and the number of the wire's atoms, with the lowest forms relaxed in r²SCAN. The orientation and termination were chosen, and the interface was kept sharp."}, "in_the_perfect_crystal": [{"form": "in place of Ir", "r²SCAN": {"site_without_the_guest": {"neighbours": "12 Ir at a mean 2.72 Å", "Voronoi_volume_A3": 14.2}, "guest_to_neighbours_A": {"Ir": [2.7, 2.7, 2.7, 2.7, 2.7, 2.7, 2.7, 2.71, 2.71, 2.71, 2.71, 2.71]}, "guest_Voronoi_volume_A3": 14.0, "largest_move_of_the_host_A": 0.03, "guest_Bader_charge_e": 1.62, "guest_Hirshfeld_moment_muB": 0.0}, "PBEsol": {"guest_Hirshfeld_moment_muB": 0.0}, "RPBE": {"guest_Hirshfeld_moment_muB": 0.0}}], "at_the_interface": [{"form": "in place of Ir, 3.4 Å from the plane (the tightest site)", "such_places_per_nm2": 2.6, "r²SCAN": {"site_without_the_guest": {"neighbours": "12 Ir at a mean 2.72 Å", "Voronoi_volume_A3": 14.2}, "guest_to_neighbours_A": {"Ir": [2.64, 2.66, 2.68, 2.68, 2.69, 2.7, 2.71, 2.74, 2.74, 2.75, 2.76, 2.82]}, "guest_Voronoi_volume_A3": 14.1, "largest_move_of_the_host_A": 0.07, "guest_Bader_charge_e": 1.61, "guest_Hirshfeld_moment_muB": 0.0, "segregation_energy_eV": 0.12}, "PBEsol": {"guest_Hirshfeld_moment_muB": 0.0}, "RPBE": {"guest_Hirshfeld_moment_muB": 0.0}}, {"form": "in place of Ir, 3.4 Å from the plane", "such_places_per_nm2": 2.6, "r²SCAN": {"site_without_the_guest": {"neighbours": "12 Ir at a mean 2.73 Å", "Voronoi_volume_A3": 14.4}, "guest_to_neighbours_A": {"Ir": [2.66, 2.67, 2.69, 2.69, 2.7, 2.72, 2.73, 2.74, 2.75, 2.75, 2.77, 2.78]}, "guest_Voronoi_volume_A3": 14.2, "largest_move_of_the_host_A": 0.06, "guest_Bader_charge_e": 1.62, "guest_Hirshfeld_moment_muB": 0.0, "segregation_energy_eV": 0.12}}, {"form": "in place of Ir, 3.4 Å from the plane", "such_places_per_nm2": 2.6, "r²SCAN": {"site_without_the_guest": {"neighbours": "12 Ir at a mean 2.73 Å", "Voronoi_volume_A3": 14.3}, "guest_to_neighbours_A": {"Ir": [2.66, 2.68, 2.68, 2.7, 2.71, 2.71, 2.73, 2.74, 2.74, 2.75, 2.75, 2.78]}, "guest_Voronoi_volume_A3": 14.2, "largest_move_of_the_host_A": 0.05, "guest_Bader_charge_e": 1.62, "guest_Hirshfeld_moment_muB": 0.0, "segregation_energy_eV": 0.14}}, {"form": "in place of Ir, 3.4 Å from the plane", "such_places_per_nm2": 2.6, "r²SCAN": {"site_without_the_guest": {"neighbours": "12 Ir at a mean 2.72 Å", "Voronoi_volume_A3": 14.3}, "guest_to_neighbours_A": {"Ir": [2.67, 2.67, 2.68, 2.69, 2.69, 2.69, 2.7, 2.71, 2.74, 2.74, 2.76, 2.81]}, "guest_Voronoi_volume_A3": 14.1, "largest_move_of_the_host_A": 0.04, "guest_Bader_charge_e": 1.61, "guest_Hirshfeld_moment_muB": 0.0, "segregation_energy_eV": 0.19}}, {"form": "in place of Ir, 3.4 Å from the plane", "such_places_per_nm2": 2.6, "r²SCAN": {"site_without_the_guest": {"neighbours": "12 Ir at a mean 2.72 Å", "Voronoi_volume_A3": 14.2}, "guest_to_neighbours_A": {"Ir": [2.68, 2.68, 2.69, 2.69, 2.7, 2.7, 2.71, 2.72, 2.72, 2.73, 2.73, 2.77]}, "guest_Voronoi_volume_A3": 14.0, "largest_move_of_the_host_A": 0.05, "guest_Bader_charge_e": 1.61, "guest_Hirshfeld_moment_muB": 0.0, "segregation_energy_eV": 0.2}}, {"form": "in place of Ir, 3.4 Å from the plane", "such_places_per_nm2": 2.6, "r²SCAN": {"site_without_the_guest": {"neighbours": "12 Ir at a mean 2.73 Å", "Voronoi_volume_A3": 14.4}, "guest_to_neighbours_A": {"Ir": [2.65, 2.66, 2.7, 2.7, 2.72, 2.73, 2.73, 2.74, 2.74, 2.75, 2.76, 2.81]}, "guest_Voronoi_volume_A3": 14.3, "largest_move_of_the_host_A": 0.05, "guest_Bader_charge_e": 1.62, "guest_Hirshfeld_moment_muB": 0.0, "segregation_energy_eV": 0.22}}, {"form": "in place of Ir, 1.1 Å from the plane (the roomiest site)", "such_places_per_nm2": 2.6, "r²SCAN": {"site_without_the_guest": {"neighbours": "1 Ta at a mean 2.51 Å and 9 Ir at a mean 2.75 Å", "Voronoi_volume_A3": 15.2}, "guest_to_neighbours_A": {"Ir": [2.57, 2.63, 2.64, 2.68, 2.7, 2.71, 2.71, 2.76, 2.83], "Ta": [2.69, 3.34, 3.35]}, "guest_Voronoi_volume_A3": 14.9, "largest_move_of_the_host_A": 0.11, "guest_Bader_charge_e": 1.49, "guest_Hirshfeld_moment_muB": 0.0, "segregation_energy_eV": 1.28}}], "lowest_form": {"segregation_energy_eV": {"r²SCAN": 0.12, "PBEsol": 0.09, "RPBE": 0.1}, "agreement": "The methods agree on the sign. In r²SCAN, PBEsol and RPBE the guest prefers the bulk. They span 0.03 eV, or 25% of the largest."}, "cohesion": {"method": "The cell is parted between its two materials by 13 Å of vacuum, with a dipole correction, and relaxed. The change in the work of separation is the guest's energy on the faces less that in its lowest form at the interface (Rice and Wang's measure), so a positive one strengthens it and a negative one embrittles it. This is ideal brittle parting, with no plasticity, and it matters only as far as the guest gathers there. r²SCAN relaxed 3 of the potential's forms on the faces. The two materials stay joined at the cell's second interface.", "lab_check": "This sort missed its lab check, of the sign of a guest's effect on adhesion. With the guest in the lowest form that counted on either face, r²SCAN (in some cases r²SCAN+rVV10) had the right sign in 12 of 13 cases where it lowers a measured adhesion, and in 6 of 11 where it raises one (3 of 11 before we found values on oxides' faces unsound, and stopped counting them). With the guest kept on the wire's face those were 9 of 13 and 9 of 11. Most of the measurements are loose, and a bare face can be far more reactive than a real one.", "doubts": ["Some of these results are doubtful; see the notes after them."], "with_the_guest_on_the_face_of_the_wire": {"form": "in place of Ir, 2.1 Å beneath the outermost plane of the face of Ir", "r²SCAN": {"site_without_the_guest": {"neighbours": "12 Ir at a mean 2.71 Å", "Voronoi_volume_A3": 14.0}, "guest_to_neighbours_A": {"Ir": [2.61, 2.61, 2.62, 2.67, 2.67, 2.7, 2.7, 2.7, 2.7, 2.77, 2.77, 2.77]}, "guest_Voronoi_volume_A3": 13.8, "largest_move_of_the_host_A": 0.06, "guest_Bader_charge_e": 1.63, "guest_Hirshfeld_moment_muB": 0.0, "change_in_work_function_eV": -0.08, "segregation_energy_eV": -0.45}, "PBEsol": {"guest_Hirshfeld_moment_muB": 0.0}, "RPBE": {"guest_Hirshfeld_moment_muB": 0.0}, "change_in_work_of_separation_eV_per_guest": {"r²SCAN": -0.56, "PBEsol": -0.46, "RPBE": -0.48}}, "with_the_guest_on_the_face_of_the_other_material": {"form": "added, 2.0 Å beyond the outermost plane of the face of Ta", "r²SCAN": {"guest_to_neighbours_A": {"Ta": [2.65, 2.65, 3.01, 3.03]}, "largest_move_of_the_host_A": 0.07, "guest_Bader_charge_e": 0.51, "guest_Hirshfeld_moment_muB": 1.64, "change_in_work_function_eV": -0.94}, "PBEsol": {"guest_Hirshfeld_moment_muB": 1.03}, "RPBE": {"guest_Hirshfeld_moment_muB": 1.31}}, "notes_on_the_results": {"doubts": ["The clean Ir parts more easily within itself, so this isn't where the joint would break, and its own atoms may also gain by staying on the other face."]}}, "structure": {"about": "The lowest form at the interface, relaxed in r²SCAN, in Å, from the guest outwards. The interface is normal to z.", "cell": [[-4.078, 7.063, 0.0], [-6.797, -7.063, 0.0], [-0.947, -0.616, 22.764]], "atoms": "Ti 0.00 0.00 0.00; Ir 1.31 -2.29 0.02; Ir 0.03 1.51 2.19; Ir -0.03 -1.52 -2.20; Ir -1.41 -2.28 -0.02; Ir -1.33 2.34 -0.03; Ir 2.70 0.07 -0.01; Ir 1.33 0.83 -2.21; Ir -2.74 0.05 -0.02; Ir -1.37 0.82 -2.23; Ir 1.33 2.41 -0.02; Ir -1.39 -0.72 2.27; Ir 1.43 -0.79 2.30; Ir 2.68 -1.52 -2.22; Ir -0.11 -3.08 2.27; Ir -2.74 -1.52 -2.22; Ir -2.71 1.68 2.20; Ir 2.70 1.67 2.21; Ir -0.03 3.18 -2.21; Ta 0.18 -0.55 4.53; Ir -0.02 -4.64 -0.02; Ir 1.34 -3.88 -2.22; Ir -1.37 -3.88 -2.22; Ir 1.32 -0.73 -4.44; Ir 4.06 0.82 -2.23; Ir -4.03 -0.79 2.30; Ir 4.05 -0.72 2.27; Ir -4.10 -2.31 0.01; Ir 4.07 2.36 -0.03; Ir -1.38 -0.74 -4.44; Ir -0.02 1.63 -4.43; Ir -1.40 3.91 2.25; Ir 2.70 3.18 -2.22; Ir -4.09 0.84 -2.23; Ir 1.25 3.98 2.27; Ir -2.78 -3.15 2.25; Ir -0.05 4.77 -0.01; Ta -0.34 2.33 4.54; Ta 2.68 0.75 4.56; Ta -2.75 0.75 4.55; Ta -2.20 -1.98 4.53; Ir -0.02 -3.11 -4.46; Ir 2.72 1.62 -4.46; Ir -2.74 1.62 -4.46; Ta 0.88 -3.47 4.56; Ta 3.24 -1.98 4.54; Ir 4.05 -0.74 -4.44; Ir -2.74 -3.09 -4.44; Ir -1.33 -5.53 2.17; Ir -4.11 -0.73 -4.44; Ir 1.33 3.96 -4.44; Ir 1.33 5.52 -2.22; Ir -1.39 3.97 -4.44; Ta 2.24 3.60 4.56; Ir -0.05 0.08 -6.63; Ta -1.70 -4.74 4.53; Ta -5.25 -0.55 4.54; Ta -1.26 0.12 6.90; Ta 1.18 1.53 6.87; Ir 1.31 -2.28 -6.64; Ir -1.38 -5.44 -4.44; Ir 2.69 0.03 -6.65; Ir -1.36 -7.05 -0.04; Ir -1.38 -2.32 -6.66; Ir -2.75 0.03 -6.65; Ir 1.36 2.39 -6.66; Ta 1.72 -1.29 6.90; Ir -1.37 2.42 -6.68; Ta -0.70 -2.71 6.90; Ta -1.79 2.94 6.90; Ta -3.71 -1.29 6.90; Ta 4.18 0.11 6.90; Ir 0.00 -4.68 -6.65; Ir -0.02 4.74 -6.65; Ir 4.06 2.42 -6.68; Ta 0.66 4.35 6.90; Ir 5.39 0.08 -6.63; Ir 2.67 4.78 -6.64; Ta -3.15 -4.13 6.90; Ta -0.18 -5.53 6.87; Ir -0.07 -1.44 -8.84; Ir 1.35 0.80 -8.94; Ir -1.45 0.87 -8.93; Ta 0.24 -0.59 9.20; Ir 2.68 -1.59 -8.89; Ir -2.75 -1.59 -8.89; Ta -0.32 2.23 9.19; Ir 0.07 3.17 -8.98; Ta 2.70 0.81 9.20; Ta -2.74 0.81 9.20; Ta -2.20 -2.01 9.23; Ir 1.38 -3.82 -8.93; Ir 3.99 0.87 -8.93; Ta 0.77 -3.42 9.19; Ir -4.09 0.80 -8.94; Ir -1.29 -3.89 -8.98; Ir 2.74 3.24 -8.93; Ta 3.24 -2.01 9.23; Ta 2.14 3.65 9.20; Ta -1.68 -4.83 9.19; Ir 1.29 5.62 -8.84; Ta -5.20 -0.59 9.20; Ta -0.26 0.68 -11.20; Ta 0.27 -2.20 -11.21; Ta 2.69 -0.61 -11.21; Ta -2.75 -0.61 -11.21; Ta 2.12 2.11 -11.20; Ta -0.95 3.60 -11.24; Ta -2.31 -3.47 -11.24; Ta 0.76 -4.95 -11.20; Ta 1.63 4.87 -11.21; Ta 5.18 0.68 -11.20"}, "run_times": ["relaxations with the learned potential PET-MAD, which propose the guest's sites, 3 runs (108 to 112 atoms): 77 to 242 s each on 16 vCPUs (AMD EPYC, Intel Xeon).", "r²SCAN relaxation, 13 runs (108 to 112 atoms): 135 to 3,355 s each on 8 vCPUs (AMD EPYC, Intel Xeon).", "r²SCAN single point, with a search for lower electronic states, in the DFT code, 9 runs (108 to 112 atoms): 302 to 1,807 s each on 16 vCPUs (AMD EPYC, Intel Xeon, Intel Xeon 6975P-C, Intel Xeon Platinum 8488C).", "r²SCAN single point, with a search for lower electronic states, in the DFT code, 2 runs (108 to 112 atoms): 42 to 77 s each on one H200.", "PBEsol stresses of the perfect crystal, for its lattice, in the DFT code (1 atoms): 5 s on 16 vCPUs (AMD EPYC).", "PBEsol single point, with a search for lower electronic states, in the DFT code, 4 runs (108 to 112 atoms): 139 to 599 s each on 8 vCPUs (AMD EPYC).", "RPBE stresses of the perfect crystal, for its lattice, in the DFT code (1 atoms): 5 s on 16 vCPUs (AMD EPYC).", "RPBE single point, with a search for lower electronic states, in the DFT code, 4 runs (108 to 112 atoms): 145 to 769 s each on 8 vCPUs (AMD EPYC, Intel Xeon 6975P-C).", "r²SCAN relaxation (112 atoms): 18 s on one H200.", "r²SCAN relaxation, 3 runs (112 to 113 atoms): 375 to 1,040 s each on 16 vCPUs (AMD EPYC, Intel Xeon).", "r²SCAN relaxation, 2 runs (112 to 113 atoms): 21 to 47 s each on one H100.", "r²SCAN single point, with a search for lower electronic states, in the DFT code, 3 runs (112 to 113 atoms): 80 to 108 s each on one H100.", "PBEsol single point, with a search for lower electronic states, in the DFT code, 2 runs (112 to 113 atoms): 27 to 31 s each on one H100.", "PBEsol single point, with a search for lower electronic states, in the DFT code (112 atoms): 934 s on 16 vCPUs (Intel Xeon).", "RPBE single point, with a search for lower electronic states, in the DFT code, 2 runs (112 to 113 atoms): 30 to 32 s each on one H100.", "RPBE single point, with a search for lower electronic states, in the DFT code (112 atoms): 722 s on 16 vCPUs (Intel Xeon 6975P-C)."]}